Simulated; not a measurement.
{"material": "Cu(111) on Al-ended Ti₂AlC(0001) (211 MAX structure)", "family": "metal films on ceramics with which they would react", "design": {"metal": "Cu(111)", "substrate": "Ti2AlC(0001):Al"}, "interface": "Cu(111) on Al-ended Ti₂AlC(0001) (211 MAX structure)", "metal_structure": "fcc", "model": "A clean film on a clean face, at 0 K. It is strained to a common cell with at least six of its atoms to a layer, and never to a smaller one or a multiple of that, even where the two lattices match, so it usually meets the face at many different sites. The work of adhesion is the work to part them, or twice the metal's surface energy if that is less. The contact angle follows from it by the Young–Dupré equation.", "method": "r²SCAN+rVV10 with PAW at 450 eV, in the DFT code. The learned potential PET-MAD searched for the face's reconstruction and the film's placing, and DFT relaxed the lowest that it found, with the ceramic's lower half held and the film's outer layers rigid. There is no dipole correction. Each material's crystal and surface energy, and an insulator's band edges, were calculated once beforehand, and aren't among this design's timed runs.", "check_against_measurements": {"summary": "This method failed its check. On 45 pairs that would react, changes in the work of adhesion were 1.3 J/m² from those of liquid drops, mostly read at second hand, where 0.45 was allowed and predicting none gives 0.94. Under half of the large changes had the right sign. The drops' works were divided by 0.78, for temperature. A real drop lies on the products of its reaction, while this film lies on the unreacted crystal. The angle was not scored, and the height and any barrier are unchecked.", "properties": {}}, "warnings": ["This face's ending names its highest atoms, or an ionic crystal's highest cation, which needn't make up its whole outer plane."], "work_of_adhesion_J_per_m2": 3.21, "work_to_part_J_per_m2": 3.21, "work_to_part_before_sides_relax_J_per_m2": 3.36, "work_to_part_by_PET_MAD_J_per_m2": 2.87, "given_back_as_sides_relax_J_per_m2": {"film": 0.1, "ceramic": 0.05}, "contact_angle_degrees": 43, "metal_surface_energy_J_per_m2": 1.85, "ceramic_surface_energy_mean_of_both_faces_J_per_m2": 2.33, "first_layer_above_highest_ceramic_atom_angstrom": 2.08, "first_layer_to_nearest_ceramic_atom": {"Cu–Al": {"least_angstrom": 2.38, "mean_angstrom": 2.47, "film_atoms": 13, "film_atoms_near_the_least": 13, "near_means_within_angstrom": 0.35}, "Cu–Ti": {"least_angstrom": 4.28, "mean_angstrom": 4.49, "film_atoms": 13, "film_atoms_near_the_least": 10, "near_means_within_angstrom": 0.35}, "Cu–C": {"least_angstrom": 5.45, "mean_angstrom": 5.62, "film_atoms": 13, "film_atoms_near_the_least": 11, "near_means_within_angstrom": 0.35}}, "in_the_top_angstrom_of_a_cell_of_the_bare_face": "1 Al", "area_angstrom2": 72.5, "film_principal_strains": [0.0077, 0.0077], "angle_as_laid_between_film_shortest_in_plane_bond_and_face_shortest_repeat_degrees": 13.9, "k_mesh": [3, 3, 1], "crystals": ["Ti₂AlC is indexed in P63/mmc, with a = 3.049 Å, c = 13.687 Å, as DFT relaxed it. It started from the Materials Project's entry mp-12990, which PET-MAD relaxed first."], "structure_relaxed_by_PET_MAD": {"cell_angstrom": [[-4.574, -7.923, 0.0], [9.148, 0.0, 0.0], [0.0, 0.0, 30.701]], "elements": ["Al", "Al", "Al", "Al", "Al", "Al", "Al", "Al", "Al", "Ti", "Ti", "Ti", "Ti", "Ti", "Ti", "Ti", "Ti", "Ti", "C", "C", "C", "C", "C", "C", "C", "C", "C", "Ti", "Ti", "Ti", "Ti", "Ti", "Ti", "Ti", "Ti", "Ti", "Al", "Al", "Al", "Al", "Al", "Al", "Al", "Al", "Al", "Ti", "Ti", "Ti", "Ti", "Ti", "Ti", "Ti", "Ti", "Ti", "C", "C", "C", "C", "C", "C", "C", "C", "C", "Ti", "Ti", "Ti", "Ti", "Ti", "Ti", "Ti", "Ti", "Ti", "Cu", "Cu", "Cu", "Cu", "Cu", "Cu", "Cu", "Cu", "Cu", "Cu", "Cu", "Cu", "Cu", "Cu", "Cu", "Cu", "Cu", "Cu", "Cu", "Cu", "Cu", "Cu", "Cu", "Cu", "Cu", "Cu", "Cu", "Cu", "Cu", "Cu", "Cu", "Cu", "Cu", "Cu", "Cu", "Cu", "Cu", "Cu", "Cu", "Cu", "Cu", "Cu", "Cu", "Cu", "Cu", "Cu", "Cu", "Cu", "Cu", "Cu", "Cu", "Cu"], "positions_angstrom": [[6.082, -1.883, 16.877], [-0.096, -1.727, 16.879], [3.148, -1.706, 16.905], [4.81, -4.524, 16.918], [-1.463, -4.344, 16.874], [1.506, -4.128, 16.921], [2.781, -7.231, 16.928], [-3.073, -7.171, 16.906], [-0.143, -6.961, 16.91], [7.607, -0.894, 14.614], [1.52, -0.899, 14.631], [4.578, -0.872, 14.633], [6.1, -3.529, 14.609], [-0.01, -3.515, 14.613], [3.062, -3.521, 14.653], [4.556, -6.184, 14.653], [-1.55, -6.159, 14.63], [1.503, -6.149, 14.658], [4.568, -7.933, 13.486], [-1.532, -7.927, 13.486], [1.515, -7.917, 13.484], [7.616, -2.646, 13.46], [1.527, -2.648, 13.482], [4.57, -2.639, 13.484], [6.083, -5.293, 13.48], [-0.013, -5.285, 13.485], [3.041, -5.286, 13.511], [6.089, -1.759, 12.322], [-0.002, -1.765, 12.323], [3.047, -1.765, 12.333], [4.561, -4.409, 12.338], [-1.534, -4.411, 12.322], [1.523, -4.408, 12.339], [3.041, -7.041, 12.34], [-3.06, -7.05, 12.333], [-0.008, -7.042, 12.334], [7.624, -0.88, 10.059], [1.525, -0.88, 10.059], [4.574, -0.88, 10.059], [6.099, -3.521, 10.059], [0.0, -3.521, 10.059], [3.049, -3.521, 10.059], [4.574, -6.162, 10.059], [-1.525, -6.162, 10.059], [1.525, -6.162, 10.059], [6.098, -1.761, 7.792], [-0.001, -1.761, 7.792], [3.049, -1.761, 7.792], [4.574, -4.402, 7.792], [-1.525, -4.402, 7.792], [1.524, -4.402, 7.792], [3.049, -7.043, 7.792], [-3.05, -7.043, 7.792], [-0.001, -7.043, 7.792], [9.148, -0.0, 6.618], [3.049, -0.0, 6.618], [6.098, -0.0, 6.618], [7.623, -2.641, 6.618], [1.524, -2.641, 6.618], [4.574, -2.641, 6.618], [6.098, -5.282, 6.618], [-0.001, -5.282, 6.618], [3.049, -5.282, 6.618], [7.623, -0.88, 5.5], [1.524, -0.88, 5.5], [4.574, -0.88, 5.5], [6.098, -3.521, 5.5], [-0.0, -3.521, 5.5], [3.049, -3.521, 5.5], [4.574, -6.162, 5.5], [-1.525, -6.162, 5.5], [1.524, -6.162, 5.5], [5.767, -5.981, 19.013], [5.144, -8.485, 18.987], [7.564, -7.936, 18.902], [10.128, -7.369, 19.029], [3.41, -6.653, 19.159], [4.363, -11.087, 18.924], [6.744, -10.433, 18.999], [9.272, -9.734, 18.984], [2.744, -9.113, 18.929], [8.253, -5.562, 18.988], [6.128, -12.908, 19.153], [-0.644, -12.136, 19.13], [1.846, -11.518, 18.915], [4.401, -5.658, 21.149], [3.695, -8.144, 21.107], [6.153, -7.494, 21.058], [8.615, -6.936, 21.06], [11.073, -6.334, 21.157], [2.97, -10.568, 21.038], [5.403, -9.956, 21.066], [7.871, -9.352, 21.05], [1.228, -8.77, 21.077], [2.28, -12.98, 21.071], [4.702, -12.404, 21.106], [7.155, -11.776, 21.146], [0.511, -11.157, 21.097], [2.965, -5.281, 23.145], [2.261, -7.719, 23.145], [4.724, -7.11, 23.145], [7.187, -6.5, 23.145], [9.65, -5.891, 23.145], [1.558, -10.157, 23.145], [4.02, -9.547, 23.145], [6.484, -8.938, 23.145], [8.946, -8.328, 23.145], [0.854, -12.595, 23.145], [3.317, -11.985, 23.145], [5.78, -11.376, 23.145], [8.243, -10.766, 23.145], [5.78, -6.094, 25.201], [5.076, -8.532, 25.201], [7.539, -7.922, 25.201], [10.002, -7.313, 25.201], [3.317, -6.703, 25.201], [4.372, -10.969, 25.201], [6.835, -10.36, 25.201], [9.298, -9.751, 25.201], [2.613, -9.141, 25.201], [8.243, -5.484, 25.201], [6.132, -12.798, 25.201], [-0.554, -12.188, 25.201], [1.909, -11.579, 25.201]]}, "structure_relaxed_by_DFT": {"cell_angstrom": [[-4.574, -7.923, 0.0], [9.148, 0.0, 0.0], [0.0, 0.0, 30.701]], "elements": ["Al", "Al", "Al", "Al", "Al", "Al", "Al", "Al", "Al", "Ti", "Ti", "Ti", "Ti", "Ti", "Ti", "Ti", "Ti", "Ti", "C", "C", "C", "C", "C", "C", "C", "C", "C", "Ti", "Ti", "Ti", "Ti", "Ti", "Ti", "Ti", "Ti", "Ti", "Al", "Al", "Al", "Al", "Al", "Al", "Al", "Al", "Al", "Ti", "Ti", "Ti", "Ti", "Ti", "Ti", "Ti", "Ti", "Ti", "C", "C", "C", "C", "C", "C", "C", "C", "C", "Ti", "Ti", "Ti", "Ti", "Ti", "Ti", "Ti", "Ti", "Ti", "Cu", "Cu", "Cu", "Cu", "Cu", "Cu", "Cu", "Cu", "Cu", "Cu", "Cu", "Cu", "Cu", "Cu", "Cu", "Cu", "Cu", "Cu", "Cu", "Cu", "Cu", "Cu", "Cu", "Cu", "Cu", "Cu", "Cu", "Cu", "Cu", "Cu", "Cu", "Cu", "Cu", "Cu", "Cu", "Cu", "Cu", "Cu", "Cu", "Cu", "Cu", "Cu", "Cu", "Cu", "Cu", "Cu", "Cu", "Cu", "Cu", "Cu", "Cu", "Cu"], "positions_angstrom": [[6.068, -1.849, 16.87], [-0.08, -1.726, 16.875], [3.145, -1.7, 16.9], [4.792, -4.525, 16.91], [-1.468, -4.354, 16.868], [1.529, -4.136, 16.916], [2.805, -7.197, 16.919], [-3.059, -7.164, 16.902], [-0.136, -6.974, 16.901], [7.612, -0.891, 14.622], [1.522, -0.894, 14.631], [4.576, -0.871, 14.63], [6.102, -3.522, 14.618], [-0.01, -3.514, 14.621], [3.061, -3.516, 14.648], [4.564, -6.18, 14.65], [-1.546, -6.159, 14.629], [1.505, -6.151, 14.651], [4.568, -7.929, 13.489], [-1.531, -7.923, 13.483], [1.519, -7.913, 13.488], [7.618, -2.642, 13.467], [1.528, -2.646, 13.486], [4.572, -2.638, 13.486], [6.083, -5.288, 13.485], [-0.01, -5.281, 13.489], [3.043, -5.283, 13.511], [6.093, -1.757, 12.334], [-0.001, -1.762, 12.335], [3.048, -1.762, 12.342], [4.564, -4.405, 12.346], [-1.532, -4.406, 12.334], [1.523, -4.406, 12.348], [3.044, -7.038, 12.348], [-3.058, -7.046, 12.342], [-0.006, -7.039, 12.343], [7.624, -0.88, 10.059], [1.525, -0.88, 10.059], [4.574, -0.88, 10.059], [6.099, -3.521, 10.059], [0.0, -3.521, 10.059], [3.049, -3.521, 10.059], [4.574, -6.162, 10.059], [-1.525, -6.162, 10.059], [1.525, -6.162, 10.059], [6.098, -1.761, 7.792], [-0.001, -1.761, 7.792], [3.049, -1.761, 7.792], [4.574, -4.402, 7.792], [-1.525, -4.402, 7.792], [1.524, -4.402, 7.792], [3.049, -7.043, 7.792], [-3.05, -7.043, 7.792], [-0.001, -7.043, 7.792], [9.148, -0.0, 6.618], [3.049, -0.0, 6.618], [6.098, -0.0, 6.618], [7.623, -2.641, 6.618], [1.524, -2.641, 6.618], [4.574, -2.641, 6.618], [6.098, -5.282, 6.618], [-0.001, -5.282, 6.618], [3.049, -5.282, 6.618], [7.623, -0.88, 5.5], [1.524, -0.88, 5.5], [4.574, -0.88, 5.5], [6.098, -3.521, 5.5], [-0.0, -3.521, 5.5], [3.049, -3.521, 5.5], [4.574, -6.162, 5.5], [-1.525, -6.162, 5.5], [1.524, -6.162, 5.5], [5.754, -5.968, 19.003], [5.163, -8.489, 18.98], [7.564, -7.931, 18.93], [10.145, -7.366, 19.012], [3.426, -6.651, 19.148], [4.366, -11.103, 18.893], [6.747, -10.432, 18.995], [9.272, -9.708, 18.976], [2.767, -9.108, 18.895], [8.234, -5.572, 18.975], [6.121, -12.923, 19.134], [-0.653, -12.115, 19.11], [1.838, -11.502, 18.883], [4.4, -5.646, 21.125], [3.704, -8.14, 21.08], [6.156, -7.485, 21.038], [8.628, -6.936, 21.038], [11.085, -6.335, 21.132], [2.975, -10.568, 21.002], [5.403, -9.959, 21.042], [7.871, -9.355, 21.035], [1.24, -8.766, 21.049], [2.281, -12.974, 21.043], [4.705, -12.409, 21.076], [7.15, -11.782, 21.118], [0.511, -11.151, 21.067], [2.972, -5.285, 23.109], [2.268, -7.722, 23.109], [4.731, -7.113, 23.109], [7.194, -6.503, 23.109], [9.657, -5.894, 23.109], [1.564, -10.16, 23.109], [4.028, -9.551, 23.109], [6.49, -8.941, 23.109], [8.954, -8.332, 23.109], [0.861, -12.598, 23.109], [3.324, -11.988, 23.109], [5.787, -11.379, 23.109], [8.25, -10.77, 23.109], [5.787, -6.097, 25.165], [5.083, -8.535, 25.165], [7.546, -7.926, 25.165], [10.009, -7.316, 25.165], [3.324, -6.707, 25.165], [4.379, -10.973, 25.165], [6.842, -10.363, 25.165], [9.305, -9.754, 25.165], [2.62, -9.144, 25.165], [8.25, -5.488, 25.165], [6.139, -12.801, 25.165], [-0.547, -12.192, 25.165], [1.916, -11.582, 25.165]]}, "notes_on_the_results": {"warnings": ["By PET-MAD's energies of known phases, these two would react, by 0.04 eV an atom. This is their contact before any new phase has grown."]}, "run_times": ["search of a film's placings with PET-MAD (124 atoms): 68 s on 16 vCPUs (Intel Xeon).", "r²SCAN+rVV10 relaxation of a slab, 5 runs (52 to 124 atoms): 37 to 211 s each on 16 vCPUs (AMD EPYC, Intel Xeon)."]}